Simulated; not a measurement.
{"formula": "Sr6N3Cl2F", "space_group": "P-3m1", "property": "refractive index and optical absorption", "method": {"name": "r²SCAN by independent particles, moved to HSE06's gap, without excitons, local fields, phonons or spin–orbit coupling", "program": "dft", "known_error": "In our tests on 54 crystals with direct gaps over 1.2 eV, it missed the refractive index measured below the gap by 3% on average, while Abbe numbers were about a quarter too high, and absorption near the edge was often only half the measured."}, "notes": ["The onsets share the error of HSE06's gap. In our tests on 150 semiconductors to which it gave 1 to 4 eV, HSE06 missed the measured gap by 0.3 eV on average, and was up to about 1 eV too narrow in ionic ones.", "The remaining notes are on the crystal's structure and ground state.", "The gap in r²SCAN is typically 20 to 30% too narrow, by our tests."], "structure": {"cell": {"a": 3.851, "c": 20.164}, "sites": [["Sr", "2c", 0, 0, 0.284], ["Sr", "2d", "1/3", "2/3", 0.0669], ["Sr", "2d", "1/3", "2/3", 0.5822], ["N", "1a", 0, 0, 0], ["N", "2d", "1/3", "2/3", 0.3508], ["Cl", "2d", "1/3", "2/3", 0.8245], ["F", "1b", 0, 0, 0.5]], "relaxed_in": "r²SCAN", "starting_structure": "a calculated one, made by putting other elements into a structure from the Materials Project or the Crystallography Open Database and relaxing it with the learned potential PET-OMat"}, "values": {"refractive_index_at_long_wavelengths": 2.05, "electronic_permittivity": 4.21, "refractive_index_at_589_nm": 2.17, "refractive_index_at_589_nm_by_polarisation": {"across c": 2.16, "along c": 2.17}, "birefringence_at_long_wavelengths": 0.013, "birefringence_at_589_nm": 0.008, "abbe_number": 10, "onset_of_direct_absorption_at_1_per_μm_eV": 2.94, "onset_above_band_gap_eV": 0.18, "onset_of_direct_absorption_at_10_per_μm_eV": 3.35, "direct_absorption_at_589_nm_per_μm": 0, "efficiency_of_an_ideal_solar_cell_0.5_μm_thick_by_direct_absorption_percent": 5.0}, "ground_state": {"method": "r²SCAN", "program": "dft", "energy_above_hull_meV_per_atom": 3, "magnetic_order": "none"}, "notes_on_the_results": {"notes": ["Every transition is moved up by 0.70 eV, which makes the least direct gap 2.92 eV, as in HSE06. The band gap in HSE06 is 2.77 eV, and without phonons nothing is absorbed between the two.", "The transition across r²SCAN's least direct gap, at M, is weak: its Kane energy 2|p|²/m is 0.56 eV, as a mean over polarisations (0.60 across c and 0.47 along c). That is summed over the 4 transitions within about 0.03 eV of the lowest. No transition at that point up to 3.0 eV higher has a mean Kane energy of 1 eV.", "The polarisations' onsets lie close together: their spread, from where one reaches 1 per μm to where all do, is 0.04 eV.", "Up to 10 eV, the mean ε₂, smoothed by 0.1 eV, has peaks of 4.1 at 5.1 eV, 3.3 at 6.5 eV, 3.1 at 7.2 eV and 4.0 at 8.8 eV.", "Sunlight (AM1.5G) offers 3.4 mA/cm² above the band gap of 2.77 eV, of which a film 500 nm thick on a mirror, with no reflection at its front, absorbs 2.2 by direct transitions. With only the radiative loss of a perfect absorber with that gap, a film's efficiency would be 5.0%."]}, "run_times": {"this_property": ["HSE06 single point with band energies (12 atoms, 36 k-points, bands at 4 k-points): 28 s on 16 vCPUs (Intel Xeon).", "r²SCAN single point with independent-particle optics (12 atoms, 144 k-points, 128 bands, k·p interpolation between the k-points): 85 s on 4 vCPUs (Intel Xeon).", "r²SCAN single point with independent-particle optics (12 atoms, 144 k-points, 1 k-point for the optics, 51 empty bands): 35 s on 4 vCPUs (Intel Xeon).", "Together these used 15 vCPU-minutes."]}}